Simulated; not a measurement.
{"material": "amorphous Al₀.₈Nd₀.₂O₁.₅ on GaN", "family": "amorphous insulators on GaN and silicon carbide", "design": {"channel": "GaN", "host": "Al", "guest": "Nd", "share": 0.2, "nitrogen": 0}, "what": "one periodic stack of amorphous Al₀.₈Nd₀.₂O₁.₅ and GaN(0001), with two interfaces", "formula": "Al40Ga120Nd10H18N120O84", "method": "Quenched from the melt with the learned potential PET-MAD, and partly relaxed in r²SCAN (our DFT code) with the channel's inner planes held. The barriers use this stack's line-up, HSE06 edges for the channel, and dielectric-dependent PBE0 edges for the vibrating glass. The channel is two mirrored halves, whose backs are capped with hydrogen and face each other across a gap.", "check_against_measurements": {"summary": "Barriers for holes were compared with 18 photoemission values from three groups, mostly of simple oxides on GaN. A change of insulator within one group's values was 0.63 eV off, against 1.03 eV for predicting no change, but among the metal oxides alone it was hardly better than predicting no change. Barriers for electrons failed the same check (1.6 eV off, no better than no change), and oxynitrides, the interface's own dipole and the other properties are unchecked.", "properties": {"barrier for holes": {"bar": "missed, with an error in a change of 0.63 eV, where 0.5 was allowed and predicting no change gives 1.03", "least_change_taken_as_resolved": "0.65 eV"}}, "failed": {"barrier for electrons": "an error in a change of 1.63 eV, against a bar of 0.50 and 1.60 for predicting no change"}}, "known_limit": "Against 12 measured cases on GaN and SiC, ten of this method's conduction edges were within about 0.8 eV, as often high as low. MgO's was about 3 eV too low, and that of an oxide of Al and Ti 1.5 eV too high. So a change in the barrier for electrons between insulators was no better than predicting none. Where our DFT code holds a lanthanide's 4f shell in the core, it uses pslibrary's PAW files with an added f projector. That projector was set by agreement with VASP, so a repeat in VASP isn't wholly independent.", "caveats": ["The learned potential treated Nd as La. DFT has Nd with its 4f shell in the core, so the edges leave out any 4f levels.", "By our own rule, a cell is partly crystallised if its cations' strongest Bragg peak is over half a perfect crystal's. Glassy ones have 0.15 to 0.4 of it, and some lie between.", "The hybrid's gaps of these glasses can miss those of real films by about 2 eV either way. Silica's is 9.9 eV against a measured 8.9 (Afanas'ev and Stesmans, 2000), and MgO's barriers on GaN are 2.3 eV for holes and 0.1 for electrons, against a measured 1.2 and 2.8 (Supardan and colleagues, 2019)."], "against_photoemission": "This very pair wasn't compared. In the check's Al₂O₃ on GaN, the insulator's conduction edge over the channel's valence edge is 0.13 eV above the median of 3 series of measurements (whose values span 0.8 eV), and the barrier for holes is within 0.1 eV of the median of 2 series of measurements (whose values span 0.8 eV). This design may miss by another amount.", "quench_ps": 13.8, "partly_crystallised": false, "strongest_bragg_peak_of_the_cations": 0.144, "barriers_ev": {"electrons": 1.732, "holes": 1.834}, "r2scan_gap_at_one_k_point_ev": 2.214, "largest_force_left_ev_angstrom": 0.091, "structure_from_learned_potential": {"lattice_angstrom": [[9.567, 5.524, 0.0], [-9.567, 5.524, 0.0], [0.0, 0.0, 46.656]], "sites_fractional": [["Ga", 0.9967, 0.5009, 0.6006], ["Ga", 0.1687, 0.8324, 0.6006], ["Ga", 0.0167, 0.0105, 0.6052], ["Ga", 0.1637, 0.3346, 0.602], ["Ga", 0.3359, 0.6685, 0.6021], ["Ga", 0.3464, 0.1732, 0.6028], ["Ga", 0.4909, 0.4912, 0.5982], ["Ga", 0.6676, 0.8358, 0.6012], ["Ga", 0.4976, 0.0158, 0.604], ["Ga", 0.6616, 0.3349, 0.6027], ["Ga", 0.8335, 0.6722, 0.6006], ["Ga", 0.8312, 0.1636, 0.5994], ["N", 0.1651, 0.6632, 0.5875], ["N", 0.3287, 0.9976, 0.5864], ["N", 0.1757, 0.1736, 0.5886], ["N", 0.33, 0.4995, 0.5881], ["N", 0.5029, 0.8386, 0.588], ["N", 0.5035, 0.3382, 0.5855], ["N", 0.661, 0.6645, 0.5891], ["N", 0.8419, 0.0004, 0.5888], ["N", 0.6693, 0.172, 0.588], ["N", 0.8323, 0.5044, 0.5878], ["N", 0.0021, 0.8385, 0.5889], ["N", 0.9975, 0.3338, 0.5876], ["Ga", 0.1666, 0.6664, 0.5458], ["Ga", 0.3335, 0.9998, 0.5456], ["Ga", 0.1683, 0.167, 0.5466], ["Ga", 0.3321, 0.5001, 0.5455], ["Ga", 0.5002, 0.8347, 0.5465], ["Ga", 0.5001, 0.3327, 0.5447], ["Ga", 0.6662, 0.6667, 0.5456], ["Ga", 0.8355, 0.9999, 0.5462], ["Ga", 0.6657, 0.1668, 0.5461], ["Ga", 0.8327, 0.4999, 0.5459], ["Ga", 0.0014, 0.8353, 0.5463], ["Ga", 0.9999, 0.3336, 0.5456], ["N", 0.0, 0.5, 0.532], ["N", 0.1667, 0.8333, 0.532], ["N", 0.0, 0.0, 0.532], ["N", 0.1667, 0.3333, 0.532], ["N", 0.3333, 0.6667, 0.532], ["N", 0.3333, 0.1667, 0.532], ["N", 0.5, 0.5, 0.532], ["N", 0.6667, 0.8333, 0.532], ["N", 0.5, 0.0, 0.532], ["N", 0.6667, 0.3333, 0.532], ["N", 0.8333, 0.6667, 0.532], ["N", 0.8333, 0.1667, 0.532], ["Ga", 0.0, 0.5, 0.49], ["Ga", 0.1667, 0.8333, 0.49], ["Ga", 0.0, 0.0, 0.49], ["Ga", 0.1667, 0.3333, 0.49], ["Ga", 0.3333, 0.6667, 0.49], ["Ga", 0.3333, 0.1667, 0.49], ["Ga", 0.5, 0.5, 0.49], ["Ga", 0.6667, 0.8333, 0.49], ["Ga", 0.5, 0.0, 0.49], ["Ga", 0.6667, 0.3333, 0.49], ["Ga", 0.8333, 0.6667, 0.49], ["Ga", 0.8333, 0.1667, 0.49], ["N", 0.1667, 0.6667, 0.4763], ["N", 0.3333, 1.0, 0.4763], ["N", 0.1667, 0.1667, 0.4763], ["N", 0.3333, 0.5, 0.4763], ["N", 0.5, 0.8333, 0.4763], ["N", 0.5, 0.3333, 0.4763], ["N", 0.6667, 0.6667, 0.4763], ["N", 0.8333, 1.0, 0.4763], ["N", 0.6667, 0.1667, 0.4763], ["N", 0.8333, 0.5, 0.4763], ["N", 0.0, 0.8333, 0.4763], ["N", 1.0, 0.3333, 0.4763], ["Ga", 0.1667, 0.6667, 0.4344], ["Ga", 0.3333, 1.0, 0.4344], ["Ga", 0.1667, 0.1667, 0.4344], ["Ga", 0.3333, 0.5, 0.4344], ["Ga", 0.5, 0.8333, 0.4344], ["Ga", 0.5, 0.3333, 0.4344], ["Ga", 0.6667, 0.6667, 0.4344], ["Ga", 0.8333, 1.0, 0.4344], ["Ga", 0.6667, 0.1667, 0.4344], ["Ga", 0.8333, 0.5, 0.4344], ["Ga", 0.0, 0.8333, 0.4344], ["Ga", 1.0, 0.3333, 0.4344], ["N", 0.0, 0.5, 0.4207], ["N", 0.1667, 0.8333, 0.4207], ["N", 0.0, 0.0, 0.4207], ["N", 0.1667, 0.3333, 0.4207], ["N", 0.3333, 0.6667, 0.4207], ["N", 0.3333, 0.1667, 0.4207], ["N", 0.5, 0.5, 0.4207], ["N", 0.6667, 0.8333, 0.4207], ["N", 0.5, 0.0, 0.4207], ["N", 0.6667, 0.3333, 0.4207], ["N", 0.8333, 0.6667, 0.4207], ["N", 0.8333, 0.1667, 0.4207], ["Ga", 0.0, 0.5, 0.3787], ["Ga", 0.1667, 0.8333, 0.3787], ["Ga", 0.0, 0.0, 0.3787], ["Ga", 0.1667, 0.3333, 0.3787], ["Ga", 0.3333, 0.6667, 0.3787], ["Ga", 0.3333, 0.1667, 0.3787], ["Ga", 0.5, 0.5, 0.3787], ["Ga", 0.6667, 0.8333, 0.3787], ["Ga", 0.5, 0.0, 0.3787], ["Ga", 0.6667, 0.3333, 0.3787], ["Ga", 0.8333, 0.6667, 0.3787], ["Ga", 0.8333, 0.1667, 0.3787], ["N", 0.1667, 0.6667, 0.365], ["N", 0.3333, 1.0, 0.365], ["N", 0.1667, 0.1667, 0.365], ["N", 0.3333, 0.5, 0.365], ["N", 0.5, 0.8333, 0.365], ["N", 0.5, 0.3333, 0.365], ["N", 0.6667, 0.6667, 0.365], ["N", 0.8333, 1.0, 0.365], ["N", 0.6667, 0.1667, 0.365], ["N", 0.8333, 0.5, 0.365], ["N", 0.0, 0.8333, 0.365], ["N", 1.0, 0.3333, 0.365], ["H", 0.3333, 1.0, 0.3431], ["H", 0.1667, 0.1667, 0.3431], ["H", 0.3333, 0.5, 0.3431], ["H", 0.5, 0.8333, 0.3431], ["H", 0.6667, 0.6667, 0.3431], ["H", 0.6667, 0.1667, 0.3431], ["H", 0.8333, 0.5, 0.3431], ["H", 0.0, 0.8333, 0.3431], ["H", 1.0, 0.3333, 0.3431], ["Ga", 0.9981, 0.5048, 1.0], ["Ga", 0.1661, 0.838, 0.9991], ["Ga", 0.0023, 0.0018, 0.0], ["Ga", 0.1703, 0.3405, 0.9982], ["Ga", 0.3348, 0.673, 0.9995], ["Ga", 0.3372, 0.1668, 0.0026], ["Ga", 0.495, 0.5012, 0.9999], ["Ga", 0.6689, 0.8371, 0.0033], ["Ga", 0.5051, 0.9993, 0.0002], ["Ga", 0.668, 0.3333, 0.0025], ["Ga", 0.8253, 0.664, 0.0013], ["Ga", 0.8379, 0.1658, 0.9987], ["N", 0.1653, 0.6705, 0.0132], ["N", 0.3374, 0.9993, 0.0141], ["N", 0.1696, 0.1709, 0.0132], ["N", 0.3306, 0.5036, 0.0136], ["N", 0.5015, 0.8344, 0.0152], ["N", 0.5017, 0.3369, 0.0139], ["N", 0.6613, 0.6655, 0.0149], ["N", 0.8384, 0.0037, 0.0144], ["N", 0.672, 0.1682, 0.0136], ["N", 0.8311, 0.5007, 0.0149], ["N", 0.9952, 0.832, 0.0133], ["N", 0.0011, 0.3365, 0.0121], ["Ga", 0.1668, 0.6674, 0.0551], ["Ga", 0.3339, 0.999, 0.0558], ["Ga", 0.1667, 0.1677, 0.0554], ["Ga", 0.3327, 0.5006, 0.0554], ["Ga", 0.4995, 0.833, 0.0563], ["Ga", 0.5005, 0.3344, 0.056], ["Ga", 0.6658, 0.666, 0.0562], ["Ga", 0.8345, 0.001, 0.056], ["Ga", 0.6675, 0.1661, 0.0557], ["Ga", 0.8336, 0.5003, 0.0563], ["Ga", 0.9996, 0.8332, 0.0555], ["Ga", 0.0003, 0.3338, 0.0548], ["N", 0.0, 0.5, 0.0694], ["N", 0.1667, 0.8333, 0.0694], ["N", 0.0, 0.0, 0.0694], ["N", 0.1667, 0.3333, 0.0694], ["N", 0.3333, 0.6667, 0.0694], ["N", 0.3333, 0.1667, 0.0694], ["N", 0.5, 0.5, 0.0694], ["N", 0.6667, 0.8333, 0.0694], ["N", 0.5, 0.0, 0.0694], ["N", 0.6667, 0.3333, 0.0694], ["N", 0.8333, 0.6667, 0.0694], ["N", 0.8333, 0.1667, 0.0694], ["Ga", 0.0, 0.5, 0.1113], ["Ga", 0.1667, 0.8333, 0.1113], ["Ga", 0.0, 0.0, 0.1113], ["Ga", 0.1667, 0.3333, 0.1113], ["Ga", 0.3333, 0.6667, 0.1113], ["Ga", 0.3333, 0.1667, 0.1113], ["Ga", 0.5, 0.5, 0.1113], ["Ga", 0.6667, 0.8333, 0.1113], ["Ga", 0.5, 0.0, 0.1113], ["Ga", 0.6667, 0.3333, 0.1113], ["Ga", 0.8333, 0.6667, 0.1113], ["Ga", 0.8333, 0.1667, 0.1113], ["N", 0.1667, 0.6667, 0.1251], ["N", 0.3333, 1.0, 0.1251], ["N", 0.1667, 0.1667, 0.1251], ["N", 0.3333, 0.5, 0.1251], ["N", 0.5, 0.8333, 0.1251], ["N", 0.5, 0.3333, 0.1251], ["N", 0.6667, 0.6667, 0.1251], ["N", 0.8333, 1.0, 0.1251], ["N", 0.6667, 0.1667, 0.1251], ["N", 0.8333, 0.5, 0.1251], ["N", 0.0, 0.8333, 0.1251], ["N", 1.0, 0.3333, 0.1251], ["Ga", 0.1667, 0.6667, 0.167], ["Ga", 0.3333, 1.0, 0.167], ["Ga", 0.1667, 0.1667, 0.167], ["Ga", 0.3333, 0.5, 0.167], ["Ga", 0.5, 0.8333, 0.167], ["Ga", 0.5, 0.3333, 0.167], ["Ga", 0.6667, 0.6667, 0.167], ["Ga", 0.8333, 1.0, 0.167], ["Ga", 0.6667, 0.1667, 0.167], ["Ga", 0.8333, 0.5, 0.167], ["Ga", 0.0, 0.8333, 0.167], ["Ga", 1.0, 0.3333, 0.167], ["N", 0.0, 0.5, 0.1807], ["N", 0.1667, 0.8333, 0.1807], ["N", 0.0, 0.0, 0.1807], ["N", 0.1667, 0.3333, 0.1807], ["N", 0.3333, 0.6667, 0.1807], ["N", 0.3333, 0.1667, 0.1807], ["N", 0.5, 0.5, 0.1807], ["N", 0.6667, 0.8333, 0.1807], ["N", 0.5, 0.0, 0.1807], ["N", 0.6667, 0.3333, 0.1807], ["N", 0.8333, 0.6667, 0.1807], ["N", 0.8333, 0.1667, 0.1807], ["Ga", 0.0, 0.5, 0.2227], ["Ga", 0.1667, 0.8333, 0.2227], ["Ga", 0.0, 0.0, 0.2227], ["Ga", 0.1667, 0.3333, 0.2227], ["Ga", 0.3333, 0.6667, 0.2227], ["Ga", 0.3333, 0.1667, 0.2227], ["Ga", 0.5, 0.5, 0.2227], ["Ga", 0.6667, 0.8333, 0.2227], ["Ga", 0.5, 0.0, 0.2227], ["Ga", 0.6667, 0.3333, 0.2227], ["Ga", 0.8333, 0.6667, 0.2227], ["Ga", 0.8333, 0.1667, 0.2227], ["N", 0.1667, 0.6667, 0.2364], ["N", 0.3333, 1.0, 0.2364], ["N", 0.1667, 0.1667, 0.2364], ["N", 0.3333, 0.5, 0.2364], ["N", 0.5, 0.8333, 0.2364], ["N", 0.5, 0.3333, 0.2364], ["N", 0.6667, 0.6667, 0.2364], ["N", 0.8333, 1.0, 0.2364], ["N", 0.6667, 0.1667, 0.2364], ["N", 0.8333, 0.5, 0.2364], ["N", 0.0, 0.8333, 0.2364], ["N", 1.0, 0.3333, 0.2364], ["H", 0.3333, 1.0, 0.2582], ["H", 0.1667, 0.1667, 0.2582], ["H", 0.3333, 0.5, 0.2582], ["H", 0.5, 0.8333, 0.2582], ["H", 0.6667, 0.6667, 0.2582], ["H", 0.6667, 0.1667, 0.2582], ["H", 0.8333, 0.5, 0.2582], ["H", 0.0, 0.8333, 0.2582], ["H", 1.0, 0.3333, 0.2582], ["O", 0.0245, 0.0275, 0.9597], ["Al", 0.3401, 0.8143, 0.6528], ["O", 0.5728, 0.2867, 0.6906], ["O", 0.1454, 0.4687, 0.7287], ["O", 0.5115, 0.9505, 0.6412], ["O", 0.1595, 0.8737, 0.9609], ["Al", 0.4473, 0.557, 0.7966], ["Al", 0.0444, 0.1848, 0.9405], ["Al", 0.6379, 0.259, 0.8051], ["O", 0.1863, 0.7151, 0.8648], ["Al", 0.4901, 0.913, 0.7075], ["Al", 0.2381, 0.146, 0.7565], ["Nd", 0.5464, 0.3621, 0.8706], ["O", 0.6424, 0.6404, 0.6882], ["O", 0.3308, 0.4612, 0.8968], ["Al", 0.2036, 0.2228, 0.659], ["Al", 0.3349, 0.3816, 0.9312], ["Al", 0.6428, 0.6668, 0.9459], ["O", 0.5979, 0.6982, 0.8126], ["Al", 0.3036, 0.6192, 0.7412], ["Al", 0.2283, 0.6878, 0.7927], ["Al", 0.6749, 0.9927, 0.6544], ["Al", 0.4301, 0.1636, 0.7097], ["O", 0.4739, 0.0925, 0.8112], ["O", 0.2041, 0.9918, 0.7382], ["Nd", 0.905, 0.0935, 0.7109], ["Al", 0.4036, 0.9986, 0.9021], ["O", 0.4736, 0.1586, 0.6285], ["O", 0.2537, 0.1443, 0.7953], ["O", 0.6223, 0.2747, 0.7677], ["O", 0.9678, 0.7908, 0.8778], ["O", 0.5249, 0.6979, 0.9236], ["O", 0.4028, 0.2554, 0.739], ["O", 0.4819, 0.3587, 0.9195], ["Nd", 0.776, 0.0942, 0.8739], ["O", 0.9266, 0.6362, 0.8271], ["O", 0.6724, 0.3272, 0.9609], ["Al", 0.8985, 0.461, 0.8254], ["O", 0.1316, 0.2214, 0.7504], ["Al", 0.5085, 0.2514, 0.9419], ["O", 0.4812, 0.5085, 0.9603], ["O", 0.3706, 0.8107, 0.818], ["O", 0.3832, 0.8403, 0.9139], ["O", 0.9251, 0.2964, 0.6902], ["Al", 0.6917, 0.1291, 0.9374], ["Al", 0.2173, 0.3583, 0.7231], ["O", 0.8043, 0.2479, 0.9105], ["Nd", 0.1138, 0.0565, 0.877], ["Al", 0.6431, 0.1384, 0.7514], ["O", 0.8843, 0.9456, 0.7834], ["Nd", 0.9116, 0.1463, 0.7901], ["O", 0.9374, 0.0807, 0.9104], ["Al", 0.7655, 0.7634, 0.6646], ["O", 0.8144, 0.2918, 0.8062], ["O", 0.6613, 0.9792, 0.6917], ["Nd", 0.9197, 0.4491, 0.7248], ["O", 0.6678, 0.9727, 0.9187], ["O", 0.15, 0.2421, 0.694], ["O", 0.8163, 0.1533, 0.6406], ["O", 0.8222, 0.2031, 0.7431], ["O", 0.913, 0.3885, 0.8594], ["Al", 0.6242, 0.803, 0.8415], ["Al", 0.8055, 0.947, 0.9345], ["O", 0.1757, 0.345, 0.9578], ["O", 0.3424, 0.6166, 0.7789], ["O", 0.8271, 0.5073, 0.9103], ["O", 0.504, 0.0605, 0.7263], ["O", 0.3334, 0.4384, 0.8224], ["Al", 0.058, 0.758, 0.8501], ["O", 0.3547, 0.1605, 0.9628], ["O", 0.1997, 0.1931, 0.9231], ["O", 0.7061, 0.7323, 0.7391], ["Al", 0.1388, 0.8246, 0.7534], ["Nd", 0.1681, 0.4726, 0.8573], ["O", 0.6243, 0.6033, 0.8777], ["Nd", 0.1564, 0.6953, 0.9281], ["O", 0.7086, 0.857, 0.6423], ["Al", 0.4988, 0.8339, 0.9399], ["O", 0.6246, 0.0155, 0.7765], ["Al", 0.3666, 0.8201, 0.8571], ["O", 0.537, 0.4867, 0.7786], ["Al", 0.5519, 0.6577, 0.7181], ["Al", 0.249, 0.2567, 0.8242], ["O", 0.891, 0.8561, 0.6923], ["Al", 0.5671, 0.392, 0.7528], ["Al", 0.2802, 0.0075, 0.8112], ["O", 0.1982, 0.8313, 0.6396], ["O", 0.1146, 0.313, 0.6411], ["Al", 0.9065, 0.4157, 0.8968], ["O", 0.7629, 0.6142, 0.9629], ["O", 0.8889, 0.5938, 0.6904], ["O", 0.7905, 0.7873, 0.9213], ["O", 0.3076, 0.1254, 0.6814], ["O", 0.3299, 0.663, 0.6408], ["O", 0.5574, 0.0015, 0.9625], ["O", 0.2048, 0.7054, 0.7526], ["Al", 0.8105, 0.4978, 0.9474], ["O", 0.0842, 0.0477, 0.6439], ["O", 0.6724, 0.4078, 0.6403], ["Al", 0.4814, 0.6216, 0.8905], ["O", 0.0762, 0.2086, 0.8367], ["O", 0.9709, 0.5303, 0.9619], ["O", 0.0921, 0.5388, 0.8123], ["O", 0.8544, 0.1438, 0.9584], ["O", 0.3893, 0.5052, 0.7273], ["O", 0.1726, 0.9372, 0.8413], ["Al", 0.5274, 0.9635, 0.8073], ["Al", 0.8353, 0.529, 0.6555], ["O", 0.725, 0.5047, 0.7362], ["O", 0.6514, 0.9705, 0.8319], ["Nd", 0.7926, 0.7123, 0.7833], ["O", 0.7726, 0.8736, 0.8642], ["O", 0.3719, 0.3206, 0.6414], ["O", 0.4599, 0.7238, 0.8632], ["O", 0.9498, 0.4656, 0.6411], ["O", 0.4624, 0.7569, 0.7238], ["O", 0.3345, 0.8577, 0.6886], ["O", 0.6856, 0.8326, 0.9639], ["O", 0.4591, 0.9961, 0.8675], ["O", 0.8446, 0.6883, 0.6414], ["O", 0.9635, 0.7304, 0.7425], ["Nd", 0.1238, 0.9024, 0.6799], ["Al", 0.7962, 0.7499, 0.8849], ["O", 0.326, 0.2188, 0.8533], ["Al", 0.1943, 0.0359, 0.9438], ["O", 0.1927, 0.8523, 0.79], ["Al", 0.9632, 0.3172, 0.6539], ["Al", 0.5023, 0.2795, 0.6566], ["O", 0.5406, 0.1442, 0.9194], ["O", 0.3449, 0.7164, 0.9617], ["Al", 0.8097, 0.6737, 0.7167], ["O", 0.0836, 0.4866, 0.9039], ["O", 0.2421, 0.9882, 0.91], ["O", 0.6763, 0.387, 0.8307]]}, "structure_after_r2scan": {"lattice_angstrom": [[9.567, 5.524, 0.0], [-9.567, 5.524, 0.0], [0.0, 0.0, 46.656]], "sites_fractional": [["Ga", 0.9942, 0.4997, 0.6006], ["Ga", 0.1672, 0.8306, 0.6011], ["Ga", 0.0189, 0.0116, 0.6042], ["Ga", 0.1609, 0.335, 0.6002], ["Ga", 0.3355, 0.668, 0.6023], ["Ga", 0.3433, 0.1656, 0.6004], ["Ga", 0.4823, 0.4795, 0.6031], ["Ga", 0.6661, 0.8318, 0.6016], ["Ga", 0.4968, 0.0152, 0.6043], ["Ga", 0.6605, 0.3356, 0.6017], ["Ga", 0.8312, 0.6705, 0.6016], ["Ga", 0.829, 0.1614, 0.5993], ["N", 0.1635, 0.6619, 0.5878], ["N", 0.3274, 0.9923, 0.5858], ["N", 0.176, 0.1748, 0.5874], ["N", 0.3303, 0.4991, 0.5884], ["N", 0.5032, 0.8383, 0.5882], ["N", 0.5007, 0.336, 0.5852], ["N", 0.6562, 0.6581, 0.5904], ["N", 0.841, 0.9986, 0.5888], ["N", 0.6675, 0.1708, 0.588], ["N", 0.832, 0.505, 0.5875], ["N", 0.0009, 0.837, 0.5892], ["N", 0.9937, 0.3324, 0.5871], ["Ga", 0.1666, 0.6664, 0.546], ["Ga", 0.3333, 0.9989, 0.5452], ["Ga", 0.1682, 0.1674, 0.5459], ["Ga", 0.3338, 0.5005, 0.5461], ["Ga", 0.5003, 0.8346, 0.5467], ["Ga", 0.5002, 0.334, 0.5448], ["Ga", 0.6643, 0.6647, 0.5468], ["Ga", 0.835, 0.9993, 0.5463], ["Ga", 0.6653, 0.1666, 0.5461], ["Ga", 0.8329, 0.5005, 0.5459], ["Ga", 0.0009, 0.8346, 0.5465], ["Ga", 0.9992, 0.3336, 0.5453], ["N", 0.0, 0.5, 0.532], ["N", 0.1667, 0.8333, 0.532], ["N", 0.0, 0.0, 0.532], ["N", 0.1667, 0.3333, 0.532], ["N", 0.3333, 0.6667, 0.532], ["N", 0.3333, 0.1667, 0.532], ["N", 0.5, 0.5, 0.532], ["N", 0.6667, 0.8333, 0.532], ["N", 0.5, 0.0, 0.532], ["N", 0.6667, 0.3333, 0.532], ["N", 0.8333, 0.6667, 0.532], ["N", 0.8333, 0.1667, 0.532], ["Ga", 0.0, 0.5, 0.49], ["Ga", 0.1667, 0.8333, 0.49], ["Ga", 0.0, 0.0, 0.49], ["Ga", 0.1667, 0.3333, 0.49], ["Ga", 0.3333, 0.6667, 0.49], ["Ga", 0.3333, 0.1667, 0.49], ["Ga", 0.5, 0.5, 0.49], ["Ga", 0.6667, 0.8333, 0.49], ["Ga", 0.5, 0.0, 0.49], ["Ga", 0.6667, 0.3333, 0.49], ["Ga", 0.8333, 0.6667, 0.49], ["Ga", 0.8333, 0.1667, 0.49], ["N", 0.1667, 0.6667, 0.4763], ["N", 0.3333, 1.0, 0.4763], ["N", 0.1667, 0.1667, 0.4763], ["N", 0.3333, 0.5, 0.4763], ["N", 0.5, 0.8333, 0.4763], ["N", 0.5, 0.3333, 0.4763], ["N", 0.6667, 0.6667, 0.4763], ["N", 0.8333, 1.0, 0.4763], ["N", 0.6667, 0.1667, 0.4763], ["N", 0.8333, 0.5, 0.4763], ["N", 0.0, 0.8333, 0.4763], ["N", 1.0, 0.3333, 0.4763], ["Ga", 0.1667, 0.6667, 0.4344], ["Ga", 0.3333, 1.0, 0.4344], ["Ga", 0.1667, 0.1667, 0.4344], ["Ga", 0.3333, 0.5, 0.4344], ["Ga", 0.5, 0.8333, 0.4344], ["Ga", 0.5, 0.3333, 0.4344], ["Ga", 0.6667, 0.6667, 0.4344], ["Ga", 0.8333, 1.0, 0.4344], ["Ga", 0.6667, 0.1667, 0.4344], ["Ga", 0.8333, 0.5, 0.4344], ["Ga", 0.0, 0.8333, 0.4344], ["Ga", 1.0, 0.3333, 0.4344], ["N", 0.0, 0.5, 0.4207], ["N", 0.1667, 0.8333, 0.4207], ["N", 0.0, 0.0, 0.4207], ["N", 0.1667, 0.3333, 0.4207], ["N", 0.3333, 0.6667, 0.4207], ["N", 0.3333, 0.1667, 0.4207], ["N", 0.5, 0.5, 0.4207], ["N", 0.6667, 0.8333, 0.4207], ["N", 0.5, 0.0, 0.4207], ["N", 0.6667, 0.3333, 0.4207], ["N", 0.8333, 0.6667, 0.4207], ["N", 0.8333, 0.1667, 0.4207], ["Ga", 0.0, 0.5, 0.3787], ["Ga", 0.1667, 0.8333, 0.3787], ["Ga", 0.0, 0.0, 0.3787], ["Ga", 0.1667, 0.3333, 0.3787], ["Ga", 0.3333, 0.6667, 0.3787], ["Ga", 0.3333, 0.1667, 0.3787], ["Ga", 0.5, 0.5, 0.3787], ["Ga", 0.6667, 0.8333, 0.3787], ["Ga", 0.5, 0.0, 0.3787], ["Ga", 0.6667, 0.3333, 0.3787], ["Ga", 0.8333, 0.6667, 0.3787], ["Ga", 0.8333, 0.1667, 0.3787], ["N", 0.1667, 0.6667, 0.365], ["N", 0.3333, 1.0, 0.365], ["N", 0.1667, 0.1667, 0.365], ["N", 0.3333, 0.5, 0.365], ["N", 0.5, 0.8333, 0.365], ["N", 0.5, 0.3333, 0.365], ["N", 0.6667, 0.6667, 0.365], ["N", 0.8333, 1.0, 0.365], ["N", 0.6667, 0.1667, 0.365], ["N", 0.8333, 0.5, 0.365], ["N", 0.0, 0.8333, 0.365], ["N", 1.0, 0.3333, 0.365], ["H", 0.3333, 1.0, 0.3431], ["H", 0.1667, 0.1667, 0.3431], ["H", 0.3333, 0.5, 0.3431], ["H", 0.5, 0.8333, 0.3431], ["H", 0.6667, 0.6667, 0.3431], ["H", 0.6667, 0.1667, 0.3431], ["H", 0.8333, 0.5, 0.3431], ["H", 0.0, 0.8333, 0.3431], ["H", 1.0, 0.3333, 0.3431], ["Ga", 0.9996, 0.5032, 0.0007], ["Ga", 0.1661, 0.8352, 0.9986], ["Ga", 0.0028, 0.0, 0.9994], ["Ga", 0.1712, 0.3375, 0.9976], ["Ga", 0.3335, 0.6709, 0.9995], ["Ga", 0.3371, 0.1651, 0.0016], ["Ga", 0.4955, 0.4988, 0.9993], ["Ga", 0.6697, 0.8355, 0.003], ["Ga", 0.5051, 0.9968, 0.9999], ["Ga", 0.6677, 0.3316, 0.0017], ["Ga", 0.826, 0.6626, 0.0011], ["Ga", 0.8381, 0.1632, 0.9977], ["N", 0.1659, 0.6696, 0.0137], ["N", 0.3375, 0.9981, 0.0136], ["N", 0.1701, 0.1688, 0.013], ["N", 0.3314, 0.5017, 0.0131], ["N", 0.5019, 0.8323, 0.015], ["N", 0.5016, 0.3344, 0.0136], ["N", 0.6616, 0.6635, 0.0148], ["N", 0.8393, 0.0025, 0.0141], ["N", 0.6726, 0.1668, 0.013], ["N", 0.8307, 0.4986, 0.0148], ["N", 0.9961, 0.8309, 0.013], ["N", 0.0018, 0.3337, 0.0117], ["Ga", 0.1669, 0.6676, 0.0553], ["Ga", 0.3339, 0.999, 0.0554], ["Ga", 0.1669, 0.1675, 0.0552], ["Ga", 0.3327, 0.5003, 0.0551], ["Ga", 0.4996, 0.8329, 0.0561], ["Ga", 0.5003, 0.3341, 0.0557], ["Ga", 0.6656, 0.6657, 0.0561], ["Ga", 0.8348, 0.0011, 0.0558], ["Ga", 0.6678, 0.1662, 0.0553], ["Ga", 0.8332, 0.5001, 0.0562], ["Ga", 0.9996, 0.8331, 0.0552], ["Ga", 0.0003, 0.3331, 0.0546], ["N", 0.0, 0.5, 0.0694], ["N", 0.1667, 0.8333, 0.0694], ["N", 0.0, 0.0, 0.0694], ["N", 0.1667, 0.3333, 0.0694], ["N", 0.3333, 0.6667, 0.0694], ["N", 0.3333, 0.1667, 0.0694], ["N", 0.5, 0.5, 0.0694], ["N", 0.6667, 0.8333, 0.0694], ["N", 0.5, 0.0, 0.0694], ["N", 0.6667, 0.3333, 0.0694], ["N", 0.8333, 0.6667, 0.0694], ["N", 0.8333, 0.1667, 0.0694], ["Ga", 0.0, 0.5, 0.1113], ["Ga", 0.1667, 0.8333, 0.1113], ["Ga", 0.0, 0.0, 0.1113], ["Ga", 0.1667, 0.3333, 0.1113], ["Ga", 0.3333, 0.6667, 0.1113], ["Ga", 0.3333, 0.1667, 0.1113], ["Ga", 0.5, 0.5, 0.1113], ["Ga", 0.6667, 0.8333, 0.1113], ["Ga", 0.5, 0.0, 0.1113], ["Ga", 0.6667, 0.3333, 0.1113], ["Ga", 0.8333, 0.6667, 0.1113], ["Ga", 0.8333, 0.1667, 0.1113], ["N", 0.1667, 0.6667, 0.1251], ["N", 0.3333, 1.0, 0.1251], ["N", 0.1667, 0.1667, 0.1251], ["N", 0.3333, 0.5, 0.1251], ["N", 0.5, 0.8333, 0.1251], ["N", 0.5, 0.3333, 0.1251], ["N", 0.6667, 0.6667, 0.1251], ["N", 0.8333, 1.0, 0.1251], ["N", 0.6667, 0.1667, 0.1251], ["N", 0.8333, 0.5, 0.1251], ["N", 0.0, 0.8333, 0.1251], ["N", 1.0, 0.3333, 0.1251], ["Ga", 0.1667, 0.6667, 0.167], ["Ga", 0.3333, 1.0, 0.167], ["Ga", 0.1667, 0.1667, 0.167], ["Ga", 0.3333, 0.5, 0.167], ["Ga", 0.5, 0.8333, 0.167], ["Ga", 0.5, 0.3333, 0.167], ["Ga", 0.6667, 0.6667, 0.167], ["Ga", 0.8333, 1.0, 0.167], ["Ga", 0.6667, 0.1667, 0.167], ["Ga", 0.8333, 0.5, 0.167], ["Ga", 0.0, 0.8333, 0.167], ["Ga", 1.0, 0.3333, 0.167], ["N", 0.0, 0.5, 0.1807], ["N", 0.1667, 0.8333, 0.1807], ["N", 0.0, 0.0, 0.1807], ["N", 0.1667, 0.3333, 0.1807], ["N", 0.3333, 0.6667, 0.1807], ["N", 0.3333, 0.1667, 0.1807], ["N", 0.5, 0.5, 0.1807], ["N", 0.6667, 0.8333, 0.1807], ["N", 0.5, 0.0, 0.1807], ["N", 0.6667, 0.3333, 0.1807], ["N", 0.8333, 0.6667, 0.1807], ["N", 0.8333, 0.1667, 0.1807], ["Ga", 0.0, 0.5, 0.2227], ["Ga", 0.1667, 0.8333, 0.2227], ["Ga", 0.0, 0.0, 0.2227], ["Ga", 0.1667, 0.3333, 0.2227], ["Ga", 0.3333, 0.6667, 0.2227], ["Ga", 0.3333, 0.1667, 0.2227], ["Ga", 0.5, 0.5, 0.2227], ["Ga", 0.6667, 0.8333, 0.2227], ["Ga", 0.5, 0.0, 0.2227], ["Ga", 0.6667, 0.3333, 0.2227], ["Ga", 0.8333, 0.6667, 0.2227], ["Ga", 0.8333, 0.1667, 0.2227], ["N", 0.1667, 0.6667, 0.2364], ["N", 0.3333, 1.0, 0.2364], ["N", 0.1667, 0.1667, 0.2364], ["N", 0.3333, 0.5, 0.2364], ["N", 0.5, 0.8333, 0.2364], ["N", 0.5, 0.3333, 0.2364], ["N", 0.6667, 0.6667, 0.2364], ["N", 0.8333, 1.0, 0.2364], ["N", 0.6667, 0.1667, 0.2364], ["N", 0.8333, 0.5, 0.2364], ["N", 0.0, 0.8333, 0.2364], ["N", 1.0, 0.3333, 0.2364], ["H", 0.3333, 1.0, 0.2582], ["H", 0.1667, 0.1667, 0.2582], ["H", 0.3333, 0.5, 0.2582], ["H", 0.5, 0.8333, 0.2582], ["H", 0.6667, 0.6667, 0.2582], ["H", 0.6667, 0.1667, 0.2582], ["H", 0.8333, 0.5, 0.2582], ["H", 0.0, 0.8333, 0.2582], ["H", 1.0, 0.3333, 0.2582], ["O", 0.0288, 0.0252, 0.9592], ["Al", 0.3418, 0.8172, 0.6535], ["O", 0.5881, 0.2904, 0.6884], ["O", 0.1504, 0.4585, 0.7284], ["O", 0.5144, 0.953, 0.6415], ["O", 0.1596, 0.8674, 0.9602], ["Al", 0.4432, 0.5417, 0.7982], ["Al", 0.0435, 0.178, 0.9393], ["Al", 0.618, 0.245, 0.809], ["O", 0.1735, 0.6948, 0.8639], ["Al", 0.496, 0.9089, 0.7082], ["Al", 0.229, 0.1252, 0.7544], ["Nd", 0.4885, 0.367, 0.8662], ["O", 0.6645, 0.6478, 0.69], ["O", 0.3323, 0.4572, 0.8953], ["Al", 0.2104, 0.2386, 0.6561], ["Al", 0.332, 0.3714, 0.9301], ["Al", 0.6433, 0.6635, 0.946], ["O", 0.5929, 0.6824, 0.8146], ["Al", 0.3076, 0.6086, 0.7411], ["Al", 0.2292, 0.6751, 0.7922], ["Al", 0.6774, 0.9914, 0.655], ["Al", 0.4495, 0.1687, 0.7082], ["O", 0.4572, 0.0715, 0.8114], ["O", 0.1847, 0.9672, 0.7364], ["Nd", 0.9181, 0.1011, 0.7101], ["Al", 0.3946, 0.9879, 0.9012], ["O", 0.4643, 0.1561, 0.6279], ["O", 0.2381, 0.1272, 0.7938], ["O", 0.6059, 0.2536, 0.7714], ["O", 0.9538, 0.7724, 0.876], ["O", 0.5191, 0.6933, 0.9252], ["O", 0.3994, 0.2381, 0.7385], ["O", 0.4777, 0.3499, 0.917], ["Nd", 0.7786, 0.0925, 0.8731], ["O", 0.9158, 0.6116, 0.8255], ["O", 0.6719, 0.3271, 0.9598], ["Al", 0.9146, 0.4494, 0.8246], ["O", 0.1273, 0.2033, 0.7466], ["Al", 0.5082, 0.2484, 0.9402], ["O", 0.4847, 0.5003, 0.9595], ["O", 0.3666, 0.7938, 0.8178], ["O", 0.3723, 0.8286, 0.9134], ["O", 0.9273, 0.2968, 0.6897], ["Al", 0.6839, 0.1202, 0.936], ["Al", 0.2232, 0.3501, 0.7219], ["O", 0.7943, 0.242, 0.9094], ["Nd", 0.0949, 0.0271, 0.877], ["Al", 0.6428, 0.1344, 0.7531], ["O", 0.8749, 0.9184, 0.7896], ["Nd", 0.8701, 0.1097, 0.7926], ["O", 0.9326, 0.0734, 0.9093], ["Al", 0.7792, 0.7754, 0.6655], ["O", 0.7964, 0.2809, 0.8097], ["O", 0.6669, 0.9764, 0.6923], ["Nd", 0.9284, 0.4399, 0.7252], ["O", 0.6613, 0.9656, 0.9175], ["O", 0.1564, 0.2433, 0.6915], ["O", 0.8173, 0.1519, 0.6404], ["O", 0.8232, 0.2005, 0.7454], ["O", 0.9207, 0.3808, 0.8597], ["Al", 0.6229, 0.7964, 0.8422], ["Al", 0.7981, 0.9422, 0.9336], ["O", 0.1784, 0.3355, 0.9572], ["O", 0.3422, 0.6008, 0.779], ["O", 0.859, 0.5222, 0.9118], ["O", 0.514, 0.0619, 0.7259], ["O", 0.3293, 0.4187, 0.8243], ["Al", 0.0445, 0.7369, 0.849], ["O", 0.3533, 0.1595, 0.9615], ["O", 0.1953, 0.1854, 0.9208], ["O", 0.7047, 0.7029, 0.7414], ["Al", 0.1302, 0.804, 0.7532], ["Nd", 0.1652, 0.4598, 0.8581], ["O", 0.616, 0.6085, 0.8771], ["Nd", 0.1476, 0.6827, 0.928], ["O", 0.7071, 0.8539, 0.6423], ["Al", 0.4882, 0.8278, 0.9398], ["O", 0.6188, 0.0022, 0.7768], ["Al", 0.3537, 0.806, 0.8565], ["O", 0.5318, 0.4711, 0.7801], ["Al", 0.5586, 0.6514, 0.719], ["Al", 0.2174, 0.2337, 0.822], ["O", 0.9128, 0.9038, 0.6872], ["Al", 0.5577, 0.3705, 0.7554], ["Al", 0.2659, 0.9923, 0.8108], ["O", 0.2013, 0.837, 0.6402], ["O", 0.1138, 0.3171, 0.6395], ["Al", 0.9097, 0.4093, 0.897], ["O", 0.7666, 0.6137, 0.9626], ["O", 0.8828, 0.5803, 0.6919], ["O", 0.786, 0.7825, 0.9207], ["O", 0.3289, 0.1388, 0.6798], ["O", 0.3291, 0.6654, 0.6409], ["O", 0.5558, 0.993, 0.9623], ["O", 0.2055, 0.6913, 0.7525], ["Al", 0.8166, 0.4978, 0.9477], ["O", 0.1094, 0.062, 0.641], ["O", 0.669, 0.4092, 0.6388], ["Al", 0.4764, 0.6255, 0.8916], ["O", 0.0485, 0.2021, 0.8333], ["O", 0.9757, 0.5288, 0.9628], ["O", 0.0959, 0.5257, 0.812], ["O", 0.8526, 0.1367, 0.9572], ["O", 0.3949, 0.4972, 0.7262], ["O", 0.1549, 0.9147, 0.8401], ["Al", 0.5185, 0.9507, 0.8076], ["Al", 0.8286, 0.5233, 0.6565], ["O", 0.7145, 0.4651, 0.7373], ["O", 0.6521, 0.965, 0.831], ["Nd", 0.7866, 0.6925, 0.7865], ["O", 0.7749, 0.8748, 0.8644], ["O", 0.386, 0.3458, 0.6407], ["O", 0.4554, 0.7204, 0.8634], ["O", 0.9449, 0.4631, 0.6409], ["O", 0.4688, 0.7509, 0.7243], ["O", 0.3405, 0.8587, 0.6894], ["O", 0.6898, 0.8294, 0.964], ["O", 0.4445, 0.9805, 0.8665], ["O", 0.8482, 0.6883, 0.6426], ["O", 0.952, 0.6971, 0.7447], ["Nd", 0.1355, 0.9251, 0.6786], ["Al", 0.7887, 0.7433, 0.8845], ["O", 0.28, 0.1866, 0.852], ["Al", 0.1923, 0.0294, 0.943], ["O", 0.1893, 0.8381, 0.7892], ["Al", 0.9616, 0.3172, 0.6535], ["Al", 0.4996, 0.2775, 0.6561], ["O", 0.5295, 0.1281, 0.9201], ["O", 0.3359, 0.7104, 0.9617], ["Al", 0.7952, 0.6308, 0.72], ["O", 0.0861, 0.4716, 0.9046], ["O", 0.2308, 0.9755, 0.9089], ["O", 0.6243, 0.3568, 0.8345]]}, "definitions": "The barrier for holes is the channel's valence edge less the insulator's, and that for electrons is the insulator's conduction edge less the channel's. By our own rule, the glass's valence edge passes over one filled level for every 20 anions, which in oxides usually puts it 0.2 to 0.7 eV under the highest, and with nitrogen can put it further. Its conduction edge passes over up to as many empty levels that are spread over fewer than ten atoms.", "run_times": ["r²SCAN and HSE06 on the channel's crystal in our DFT code (4 atoms): 11 s on 16 vCPUs (Intel Xeon).", "melt, quench and vibrations of the glass with PET-MAD, 6 runs (115 atoms): 941 to 2,839 s each on 4 vCPUs (AMD EPYC, Intel Xeon).", "r²SCAN relaxation of the glass in our DFT code, 6 runs (115 atoms): 229 to 498 s each on 16 vCPUs (AMD EPYC, Intel Xeon).", "levels of the glass in our DFT code, once with HSE06 and twice with dielectric-dependent PBE0, 6 runs (115 atoms): 176 to 435 s each on 16 vCPUs (AMD EPYC, Intel Xeon).", "melt and quench of the insulator on the channel with PET-MAD, 10 runs (302 atoms): 724 to 2,618 s each on 16 vCPUs (AMD EPYC, Intel Xeon).", "r²SCAN relaxation of the stack in our DFT code, 10 runs (392 atoms): 469 to 1,526 s each on 16 vCPUs (AMD EPYC, Intel Xeon)."]}